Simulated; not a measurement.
{"formula": "Bi3SbTe6", "space_group": "P2_1/m", "property": "spin–orbit splittings at the band edges", "method": {"name": "r²SCAN with spin–orbit coupling", "program": "dft", "known_error": "In our tests on 11 semiconductors with no atom heavier than tellurium, r²SCAN's split-off energies were typically 5% under the measured ones (in Carrier and Wei, arXiv:cond-mat/0403409), while its gaps are usually too narrow, and its spin splittings have had only one test against measurement (Sakano et al., arXiv:1205.3005)."}, "notes": ["The bands, and so the gap, were made self-consistent with spin–orbit coupling, with no atom moved.", "The crystal has an inversion, which with time reversal keeps every level twofold, so no band's spins are split.", "The ground state's gap with the coupling is from another run, whose band edges were sought in another way.", "Coordinates of k are in the reciprocal axes of the conventional cell.", "The remaining notes are on the crystal's structure and ground state.", "The ground state's band edges weren't searched for again with spin–orbit coupling, so its gap with that may be too wide. The ground state's two gaps alone don't show whether spin–orbit coupling has inverted the bands.", "Without spin–orbit coupling, the gap in r²SCAN+rVV10 of a compound of Pb, Bi or Po can be far wider than the real one, as it is in PbTe and Bi₂Te₃.", "With spin–orbit coupling a gap in r²SCAN+rVV10 is usually too narrow, unless the bands are inverted, so it needn't be nearer the real one than the gap without."], "caution": "Some of these results are doubtful; see the notes after them.", "structure": {"cell": {"a": 13.019, "b": 4.34, "c": 13.323, "beta": 109.01}, "sites": [["Bi", "2e", 0.0502, 0.25, 0.3321], ["Bi", "2e", 0.424, 0.25, 0.8574], ["Bi", "2e", 0.6513, 0.25, 0.5651], ["Sb", "2e", 0.816, 0.25, 0.0295], ["Te", "2e", 0.0264, 0.25, 0.8834], ["Te", "2e", 0.2411, 0.25, 0.2613], ["Te", "2e", 0.388, 0.25, 0.0692], ["Te", "2e", 0.4337, 0.25, 0.6124], ["Te", "2e", 0.7548, 0.25, 0.2152], ["Te", "2e", 0.8688, 0.25, 0.5078]], "relaxed_in": "r²SCAN+rVV10", "starting_structure": "a calculated one from the Alexandria database"}, "values": {"r²SCAN_gap_without_the_coupling_eV": 0.76, "r²SCAN_gap_with_the_coupling_eV": 0.37, "valence_top_at": "near k = (0.5, 0.1, −0.48)", "conduction_bottom_at": "near k = (0.5, 0.06, 0)", "valence_spin_splitting_meV": 0, "valence_spin_splitting_coefficient_α_eV_Å": 0, "conduction_spin_splitting_meV": 0, "conduction_spin_splitting_coefficient_α_eV_Å": 0}, "ground_state": {"method": "r²SCAN+rVV10", "program": "dft", "energy_above_hull_meV_per_atom": 43, "magnetic_order": "none"}, "notes_on_the_results": {"notes": ["In so narrow a gap the coupling may have inverted the bands, which this calculation doesn't check.", "Without the coupling, neither edge is a threefold level that lies clear of the other bands, so no split-off energy is given."]}, "run_times": {"this_property": ["r²SCAN single point, 2 runs (20 atoms): 22 s (18 k-points) and 38 s (56 k-points) on 4 vCPUs (Intel Xeon).", "r²SCAN single point with band energies, 3 runs (20 atoms, 36 k-points): from 36 s (bands at 37 k-points) to 51 s (bands at 72 k-points) on 4 vCPUs, summing to 2.2 min.", "r²SCAN single point with band energies (20 atoms, 36 k-points, bands at 42 k-points): 3 s on one H100 GPU.", "r²SCAN+SOC single point with band energies (20 atoms, 20 k-points, with a search for the band edges over many further k-points): 59 s on 16 vCPUs (AMD EPYC).", "Together these used 29 vCPU-minutes and 3 s of an H100."]}}